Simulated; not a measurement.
{"formula": "Y8Ge3Se4S", "space_group": "R-3m", "property": "relaxed structure and formation energy", "method": {"name": "r²SCAN", "program": "dft", "known_error": "On compounds other than oxides and halides in our tests, it missed measured formation enthalpies by 0.06 eV per atom and volumes by 1.6% on average. Its competing phases and elements may have used any of our builds. Put on one zero, their energies agreed within 0.13 meV per atom in nine of ten, but about one magnetic run in fifty ended in another state."}, "notes": ["A learned potential took the relaxation's first steps, and DFT finished it. No distortion of lower symmetry was looked for, except any that an order of spins or orbitals brings, so the crystal may be unstable against one.", "The hull is built from a list of measured and predicted phases of these elements, in the same method. Most of those were relaxed by a learned potential and then loosely by DFT, which in a few left the potential's cell as it was.", "In our tests the cohesive energies of 22 transition metals missed by 0.4 eV per atom on average, and a compound carries its elements' errors in proportion.", "The states at the Fermi level are averaged over about 0.1 eV.", "A label such as Y1 counts that element's sites, in the structure's order.", "The formation energy is relative to hcp Y (ferromagnetic in r²SCAN, unlike the real metal; the moments lower that metal by about 40 meV per Y atom), diamond Ge, trigonal Se and orthorhombic S₈.", "Our list of phases has no other structure of this formula, so none was compared."], "values": {"formation_energy_eV_per_atom": -1.795, "energy_above_hull_meV_per_atom": 4, "cohesive_energy_eV_per_atom": 5.4, "band_gap_eV": 0.0, "states_at_fermi_level_per_eV_per_atom": 0.22, "unenhanced_sommerfeld_coefficient_mJ_per_K2_per_mol_of_atoms": 0.53, "density_g_per_cm3": 5.42, "volume_Å3_per_atom": 24.44, "magnetic_order": "none", "dimensions_of_bonding": 3, "is_polar": false, "nearest_neighbours_Å": {"Y–Ge": 2.83, "Y–S": 2.86, "Y–Se": 2.94}, "neighbours": {"Y1": "3 Ge at 2.85 Å and 3 Se at 2.95 Å", "Y2": "2 Ge at 2.83 Å, 1 S at 2.86 Å and 3 Se (1 at 2.94 and 2 at 2.97 Å)", "Ge": "6 Y (4 at 2.83 and 2 at 2.85 Å) [octahedron]", "Se1": "6 Y at 2.94 Å [SeY₆ octahedron]", "Se2": "6 Y (2 at 2.95 and 4 at 2.97 Å) [SeY₆ octahedron]", "S": "6 Y at 2.86 Å [SY₆ octahedron]"}, "shortest_distances_of_other_pairs_Å": {"Y–Y": 3.94}, "lowest_mixture_of_other_formulas": [{"formula": "Y3GeSe2", "space_group": "Immm", "share_of_atoms": 0.562, "formation_energy_eV_per_atom": -1.82, "structure_is_from": "OQMD"}, {"formula": "Y2GeSe", "space_group": "I4_1/amd", "share_of_atoms": 0.25, "formation_energy_eV_per_atom": -1.643, "structure_is_by_analogy": true}, {"formula": "Y3GeS2", "space_group": "Immm", "share_of_atoms": 0.188, "formation_energy_eV_per_atom": -1.944, "structure_is_by_analogy": true}], "energy_above_that_mixture_meV_per_atom": 4}, "structure": {"cell": {"a": 8.19, "c": 20.194}, "sites": [["Y", "6c", 0, 0, 0.2457], ["Y", "18h", 0.1649, 0.8351, 0.0884], ["Ge", "9d", 0.5, 0, 0.5], ["Se", "3a", 0, 0, 0], ["Se", "9e", 0.5, 0, 0], ["S", "3b", 0, 0, 0.5]], "relaxed_in": "r²SCAN", "before_relaxation": {"source": "a calculated one from the Alexandria database", "space_group": "R-3m", "cell": {"a": 8.207, "c": 20.22}, "sites": [["Y", "6c", 0, 0, 0.2462], ["Y", "18h", 0.1654, 0.8346, 0.0881], ["Ge", "9d", 0.5, 0, 0.5], ["Se", "3a", 0, 0, 0], ["Se", "9e", 0.5, 0, 0], ["S", "3b", 0, 0, 0.5]]}}, "notes_on_the_results": {"notes": ["Through its 3 Se, Y1 shares edges with 3 Y, and corners with 9 Y (Y–Se–Y 87 to 180°). Through its 3 Se and 1 S, Y2 shares edges with 5 Y, and corners with 10 Y (Y–S/Se–Y 87 to 180°). That count leaves out Ge.", "No lower state came from starting with parallel spins."]}, "run_times": {"relaxation_and_ground_state": ["The learned potential PET-MAD, first guess at the structure, which DFT may not use (16 atoms): 10 s on 4 vCPUs (AMD EPYC).", "r²SCAN single point, 2 runs (16 atoms): 13 s (108 k-points, light settings) and 14 s (3×3×3 k-mesh, spin-polarised) on 4 vCPUs (AMD EPYC).", "r²SCAN single point, 3 runs (16 atoms): from 9 s (108 k-points, spin-polarised, light settings) to 22 s (8×8×8 k-mesh) on 16 vCPUs (AMD EPYC), summing to 41 s.", "r²SCAN relaxation (16 atoms, 5×5×5 k-mesh, 5 steps): 15 s on 16 vCPUs (AMD EPYC).", "r²SCAN single point with band energies (16 atoms, 5×5×5 k-mesh, bands at 65 k-points): 19 s on 16 vCPUs (AMD EPYC).", "Together these used 22 vCPU-minutes."]}}